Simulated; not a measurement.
{"title": "On α-AlF₃(01-12) at its fivefold site, one Al atom takes 2 NH₂ in exchange for the surface's halide", "sort": "ligand exchange", "process": "A model of a step in thermal atomic layer etching. Materials and reagents are varied systematically, so this pair needn't be a known or workable etch.", "surface": "α-AlF₃(01-12) at its fivefold site. The reacting atom is one of the top Al atoms, chosen for its low coordination. It starts with 5 F as neighbours, of which no F is terminal.", "notation": "Each energy is that of its equation's right side less the left, so it's negative where energy is released. What isn't in square brackets is a gas.", "series": [{"series": "On fluorides and fluorinated surfaces, a metal atom takes 2 NH₂ in exchange for the surface's halide", "what_changes": "the surface", "here": "α-AlF₃(01-12) at its fivefold site"}, {"series": "On surfaces of AlF₃, a metal atom takes 2 NH₂ in exchange for the surface's halide", "what_changes": "the face or the site", "here": "α-AlF₃(01-12) at its fivefold site"}, {"series": "On α-AlF₃(01-12) at its fivefold site, one Al atom takes 2 of an anionic ligand in exchange for the surface's halide", "what_changes": "the ligand", "here": "NH₂"}, {"series": "On α-AlF₃(01-12) at its fivefold site, one Al atom takes one NH₂ after another", "what_changes": "their number", "here": 2}], "method": {"slab": "The slab was cut from the crystal, at r²SCAN+rVV10's lattice, as a stoichiometric and nonpolar one whose ending the learned potential PET-MAD chose. Both its sides were relaxed in r²SCAN+rVV10 before its lowest atoms were held. For this record DFT relaxed all but the 56 held atoms of the slab's 192 (Al₄₈F₁₄₄), in a periodic cell of 13.87 by 13.87 Å at 88° (1.92 nm²) that is 30 Å high.", "dft": "Plane-wave PAW DFT in our DFT code, with a cutoff of 570 eV (around which the plane waves fade out), the Γ point alone, Gaussian smearing of 0.02 eV and a dipole correction. Each gas is one molecule in a box, at the same cutoff. Structures were converged on r²SCAN+rVV10's own forces, to 0.03 eV/Å unless a doubt says otherwise, by our optimiser, in which a learned potential only chooses the next point. Each energy is then a single point with a search for lower electronic states, magnetic ones included. The values in HSE06-D3(BJ), rev-vdW-DF2, RPBE and ωB97M-V are such single points on r²SCAN+rVV10's structures, and not those methods' own minima or saddles. RPBE has no dispersion term, so can put a state that dispersion binds, as it does a large adsorbed molecule, far too high.", "search": "Each changed surface was searched with the potential PET-MAD-S 1.6, learned from r²SCAN without spin, with D3(BJ) added, in 144 to 576 relaxations from random starts, short hot dynamics, ligands placed anew and hops of anions. Only forms in which every ligand is whole and bonded to the reacting atom, and no other metal atom has moved by over 1.6 Å, were counted. Those counts include a deeper search, from new starts and with more moves of anions, for the surface with 2 NH₂ on its Al atom and 2 F fewer and the surface without its Al atom and 3 F. The vacancy was also searched without the limit on moves. More starts were then made from these states' forms and their relatives' (with other ligands, or more or fewer, on this slab or a like one), and most were first relaxed and ranked with a second learned potential. Such a start led DFT to the given form of [the surface without its Al atom and 3 F, with its other metal atoms free to change sites]. This record's counts and times leave out that ranking, and the starts that weren't kept. Molecules' shapes and spins were searched with the learned potential OrbMol-v2. DFT relaxed the lowest one or few of each, and its own lowest is given. A lower form may exist.", "crystal": "The bulk crystal is AlF₃ in the space group R-3c, relaxed in r²SCAN+rVV10, with a 5×5×5 mesh of k-points."}, "known_errors": ["This sort missed our check against the temperatures at which chlorosilanes and TiCl₄ begin to etch fluoride powders, which tests only an order. Over 17 cases, the energy of an atom's whole removal from one flat face in r²SCAN+rVV10 put 28 of 38 like pairs (74%) in the measured order, where the mark was 75% and chance gives 50%. Those cases rest on seven slabs, and no other ligand or sort of surface was tested.", "A search with twice the effort and another seed led DFT to a form of one of the changed surfaces over 0.1 eV lower in 11 of 46 repeated cases (by up to 1.33 eV). Those repeats were made without any deeper search. On halides, slabs with 1.5 to 2.1 times the atoms changed 12 cases' energies by 0.076 eV on average (2.1% of their mean size), and by at most 0.22. VASP, on the same structures and where it found the same total moments, changed 26 cases' energies by 0.035 eV on average (1.3% of their mean size), and by at most 0.18. A finer k-mesh changed 24 cases' energies by 0.007 eV on average (0.2% of their mean size), and by at most 0.08.", "With two or more ligands on the atom, one search alone can miss a far lower form. ", "Molecules and crystals passed our check of the changes between like cases, against measured or tabulated enthalpies, which include the vibrations that these energies lack. r²SCAN+rVV10's mean errors, with their shares of the enthalpies' mean size, were 0.17 eV (5%) for 19 sublimations of halides, 0.10 eV (9%) for 13 gaseous dimers and adducts, 0.31 eV (33%) for 9 gas reactions that each exchange two to four F for Cl (half of it from InF₃ alone) and 0.33 eV (35%) for 4 reactions that form gaseous acetylacetonates. In the first two groups its values mostly lie above the enthalpies. On r²SCAN+rVV10's structures the four shares were 4, 8, 50 and 52% in HSE06-D3(BJ); 11, 10, 39 and 46% in rev-vdW-DF2; 43, 42, 41 and 53% in RPBE; 4, 5, 35 and 24% in ωB97M-V.", "Energies are electronic ones, extrapolated to no smearing, with no zero-point, thermal or entropy terms and no spin–orbit coupling. They hold for this slab and coverage, and the slab's size wasn't varied for this case.", "These are differences between minima. No barrier was calculated, nor any decomposition of the ligands, and each gas is the one written molecule, though some would condense or form larger ones."], "values": [{"quantity": "energy to take up the last ligand from its acid", "definition": "[the surface with 1 NH₂ on its Al atom and 1 F fewer] + NH₃ → [the surface with 2 NH₂ on its Al atom and 2 F fewer] + HF", "eV": {"r²SCAN+rVV10": 0.99, "HSE06-D3(BJ)": 0.95, "rev-vdW-DF2": 0.91, "RPBE": 1.13, "ωB97M-V": 0.92}, "agreement": "The 4 methods with dispersion agree on the sign, and span 0.08 eV, or 8% of r²SCAN+rVV10's value. RPBE, without dispersion, has the same sign as r²SCAN+rVV10."}, {"quantity": "energy for the atom to leave with its ligands", "definition": "[the surface with 2 NH₂ on its Al atom and 2 F fewer] → [the surface without its Al atom and 3 F] + AlF(NH₂)₂", "eV": {"r²SCAN+rVV10": 6.1, "HSE06-D3(BJ)": 5.67, "rev-vdW-DF2": 5.26, "RPBE": 3.38, "ωB97M-V": 5.91}, "agreement": "The 4 methods with dispersion agree on the sign, and span 0.84 eV, or 14% of r²SCAN+rVV10's value. RPBE, without dispersion, has the same sign as r²SCAN+rVV10."}, {"quantity": "energy for the atom to leave as its plain halide", "definition": "[the starting surface] → [the surface without its Al atom and 3 F] + AlF₃", "eV": {"r²SCAN+rVV10": 5.7, "HSE06-D3(BJ)": 5.23, "rev-vdW-DF2": 4.76, "RPBE": 3.24, "ωB97M-V": 5.46}, "agreement": "The 4 methods with dispersion agree on the sign, and span 0.94 eV, or 16% of r²SCAN+rVV10's value. RPBE, without dispersion, has the same sign as r²SCAN+rVV10."}, {"quantity": "energy of the whole removal from this site", "definition": "[the starting surface] + 2 NH₃ → [the surface without its Al atom and 3 F] + AlF(NH₂)₂ + 2 HF", "eV": {"r²SCAN+rVV10": 7.59, "HSE06-D3(BJ)": 6.99, "rev-vdW-DF2": 6.58, "RPBE": 5.1, "ωB97M-V": 7.27}, "agreement": "The 4 methods with dispersion agree on the sign, and span 1.01 eV, or 13% of r²SCAN+rVV10's value. RPBE, without dispersion, has the same sign as r²SCAN+rVV10."}, {"quantity": "energy of the vacancy's healing", "definition": "[the surface without its Al atom and 3 F] → [the surface without its Al atom and 3 F, with its other metal atoms free to change sites]", "eV": {"r²SCAN+rVV10": -0.71, "HSE06-D3(BJ)": -0.54, "rev-vdW-DF2": -0.72, "RPBE": -0.78, "ωB97M-V": -0.74}, "agreement": "The 4 methods with dispersion agree on the sign, and span 0.20 eV, or 28% of r²SCAN+rVV10's value. RPBE, without dispersion, has the same sign as r²SCAN+rVV10."}, {"quantity": "energy of the whole removal from the bulk crystal", "definition": "[one Al atom's share of the bulk crystal] + 2 NH₃ → AlF(NH₂)₂ + 2 HF", "eV": {"r²SCAN+rVV10": 5.32, "HSE06-D3(BJ)": 4.9, "rev-vdW-DF2": 4.66, "RPBE": 3.68, "ωB97M-V": 5.07}, "agreement": "The 4 methods with dispersion agree on the sign, and span 0.66 eV, or 12% of r²SCAN+rVV10's value. RPBE, without dispersion, has the same sign as r²SCAN+rVV10."}], "notes": ["The energies of leaving and removal are to the vacancy at the atom's own site. Adding the energy of healing gives them once its neighbours have moved."], "states": {"about": "All of these are r²SCAN+rVV10's, unless a key names another method. An atom's number is its place in the cell, and a bonded neighbour is any atom within about 1.3 times the sum of the covalent radii. A slab's gap and edges are those of the whole thin slab at its k-points, surface states and underside included, so they aren't the material's own. Where a molecule has no bound empty level, its LUMO is a state of its box. The dipole is the whole cell's, and is positive where its positive end is on top. Numbers differ from state to state. Positions are those of the reacting atom, its ligands and their bonded neighbours, or of the atoms around a vacancy, with the vacuum along +z.", "each": [{"state": "the starting surface", "formula": "Al₄₈F₁₄₄", "bonded_neighbours_Å": {"Al16": "F102 1.73, F103 1.75, F101 1.76, F100 1.76, F104 1.76"}, "bonds_that_tie_it_to_the_surface_Å": {"Al16": [1.73, 1.75, 1.76, 1.76, 1.76]}, "bader_charges_e": {"Al16": 2.66}, "gap_eV": {"r²SCAN+rVV10": 6.76, "HSE06-D3(BJ)": 8.2}, "band_edges_from_the_vacuum_eV": {"r²SCAN+rVV10": {"highest_filled": -10.18, "lowest_empty": -3.42}, "HSE06-D3(BJ)": {"highest_filled": -11.37, "lowest_empty": -3.17}}, "dipole_e_Å": 0.0, "positions_Å": "Al16 10.92 3.88 14.53; F100 12.66 4.09 14.42; F101 10.80 5.52 15.13; F102 10.51 4.20 12.88; F103 9.29 3.56 15.10; F104 11.20 2.14 14.41"}, {"state": "the surface with 1 NH₂ on its Al atom and 1 F fewer", "formula": "Al₄₈NH₂F₁₄₃", "other_starts_relaxed_by_dft_lie_higher_by_eV": [0.32, 0.42, 0.48], "bonded_neighbours_Å": {"Al16": "F101 1.74, F99 1.76, F100 1.79, F103 1.80, N192 1.88"}, "bonds_that_tie_it_to_the_surface_Å": {"Al16": [1.74, 1.76, 1.79, 1.8]}, "ligands'_bonds_to_metal_atoms_Å": ["NH₂: N192–Al16 1.88, N192–Al36 1.98"], "rise_from_its_starting_place_Å": 0.04, "bader_charges_e": {"Al16": 2.62, "N192": -1.62, "sum over the ligands": -0.77}, "gap_eV": {"r²SCAN+rVV10": 6.55, "HSE06-D3(BJ)": 7.83}, "dipole_e_Å": 0.25}, {"state": "the surface with 2 NH₂ on its Al atom and 2 F fewer", "formula": "Al₄₈N₂H₄F₁₄₂", "other_starts_relaxed_by_dft_lie_higher_by_eV": [0.06, 0.1, 0.36], "bonded_neighbours_Å": {"Al16": "F100 1.81, F103 1.85, F101 1.86, F99 1.88, N191 1.95, N194 2.08"}, "bonds_that_tie_it_to_the_surface_Å": {"Al16": [1.81, 1.85, 1.86, 1.88]}, "ligands'_bonds_to_metal_atoms_Å": ["NH₂: N191–Al16 1.95, N191–Al36 1.99", "NH₂: N194–Al16 2.08, N194–Al45 1.97"], "rise_from_its_starting_place_Å": 0.16, "bader_charges_e": {"Al16": 2.61, "N191": -1.57, "N194": -1.55, "sum over the ligands": -1.56}, "gap_eV": {"r²SCAN+rVV10": 6.14, "HSE06-D3(BJ)": 7.24}, "band_edges_from_the_vacuum_eV": {"r²SCAN+rVV10": {"highest_filled": -8.86, "lowest_empty": -2.72}, "HSE06-D3(BJ)": {"highest_filled": -9.72, "lowest_empty": -2.49}}, "dipole_e_Å": 0.84, "positions_Å": "Al16 11.19 3.91 14.69; Al36 7.57 3.86 14.99; Al45 14.19 3.86 14.74; F99 12.75 4.38 13.76; F100 10.87 5.66 15.04; F101 10.50 4.10 12.97; F103 11.40 2.12 14.30; N191 9.47 3.58 15.53; H192 9.50 2.65 15.96; H193 9.44 4.19 16.34; N194 12.74 3.90 16.07; H195 12.74 3.14 16.75; H196 12.66 4.75 16.62"}, {"state": "NH₃", "formula": "NH₃", "bonded_neighbours_Å": {"H1": "N2 1.01"}, "bader_charges_e": {"H1": 0.35, "N2": -1.05}}, {"state": "HF", "formula": "HF", "bonded_neighbours_Å": {"H1": "F2 0.92"}, "bader_charges_e": {"H1": 0.72, "F2": -0.72}}, {"state": "the surface without its Al atom and 3 F", "formula": "Al₄₇F₁₄₁", "other_starts_relaxed_by_dft_lie_higher_by_eV": [0.11, 0.18, 0.31], "bonded_neighbours_Å": {"F100": "Al14 1.70", "F101": "Al17 1.64", "Al35": "F176 1.64, F146 1.74, F91 1.78, F103 1.85, F141 1.87", "Al15": "F174 1.64, F98 1.77, F97 1.80, F99 1.82, F137 1.84", "Al17": "F101 1.64, F60 1.76, F114 1.81, F64 1.83, F102 1.83", "Al44": "F179 1.64, F171 1.72, F166 1.77, F167 1.85, F172 1.88", "F99": "Al43 1.78, Al15 1.82", "Al43": "F170 1.73, F168 1.75, F172 1.76, F169 1.77, F99 1.78"}, "gap_eV": {"r²SCAN+rVV10": 6.02, "HSE06-D3(BJ)": 7.42}, "dipole_e_Å": 0.46, "positions_Å": "Al15 11.12 7.30 14.75; Al17 10.87 0.34 14.80; Al35 7.53 3.87 14.70; Al43 14.56 7.33 14.50; Al44 14.53 3.80 14.86; F99 12.89 7.02 15.03; F100 10.51 4.28 12.85; F101 11.01 1.89 15.33"}, {"state": "AlF(NH₂)₂", "formula": "AlN₂H₄F", "bonded_neighbours_Å": {"Al1": "F2 1.65, N3 1.76, N6 1.76"}, "bader_charges_e": {"Al1": 2.52, "F2": -0.89, "N3": -1.59, "N6": -1.59}, "homo_lumo_gap_eV": {"r²SCAN+rVV10": 5.32, "HSE06-D3(BJ)": 5.86}, "positions_Å": "Al1 8.04 7.89 7.78; F2 8.21 7.36 6.23; N3 6.87 7.07 8.81; H4 6.66 7.29 9.76; H5 6.29 6.30 8.50; N6 9.03 9.23 8.32; H7 9.70 9.70 7.74; H8 9.02 9.64 9.23"}, {"state": "AlF₃", "formula": "AlF₃", "bonded_neighbours_Å": {"Al1": "F4 1.63, F3 1.63, F2 1.63"}, "bader_charges_e": {"Al1": 2.6, "F4": -0.87}}, {"state": "the surface without its Al atom and 3 F, with its other metal atoms free to change sites", "formula": "Al₄₇F₁₄₁", "other_starts_relaxed_by_dft_lie_higher_by_eV": [0.34, 0.46, 0.76, 0.89], "bonded_neighbours_Å": {"Al44": "F101 1.77, F100 1.78, F99 1.81, F91 1.90, F102 1.93, F142 1.97", "F102": "Al17 1.89, Al44 1.93", "F99": "Al44 1.81, Al15 1.90", "F100": "Al44 1.78, Al14 1.80", "F101": "Al44 1.77, Al35 1.84", "Al35": "F177 1.63, F175 1.81, F104 1.82, F178 1.83, F101 1.84", "Al16": "F136 1.76, F149 1.78, F105 1.80, F178 1.82, F104 1.82, F103 1.83", "Al33": "F171 1.63, F148 1.77, F147 1.80, F172 1.81, F166 1.89"}, "gap_eV": {"r²SCAN+rVV10": 6.68, "HSE06-D3(BJ)": 8.1}, "dipole_e_Å": 0.27}]}, "run_times": ["r²SCAN+rVV10 relaxation in our DFT code, with the learned potential PET-MAD choosing the steps, 18 runs (188 to 196 atoms): 57 to 392 s each on 16 vCPUs (AMD EPYC, AMD EPYC 9755, Intel Xeon, Intel Xeon 6975P-C).", "r²SCAN+rVV10 single point in our DFT code, with a search for lower electronic states, 18 runs (188 to 196 atoms): 75 to 394 s each on 16 vCPUs (AMD EPYC, AMD EPYC 9755, Intel Xeon, Intel Xeon 6975P-C).", "search for low forms with the learned potential PET-MAD and D3(BJ), 5 runs (188 to 196 atoms): 3,002 to 7,490 s each on 16 vCPUs (AMD EPYC).", "search for low forms with the learned potential PET-MAD and D3(BJ), 3 runs (188 to 192 atoms): 2,976 to 3,801 s each on 32 vCPUs (AMD EPYC).", "rev-vdW-DF2 single point in our DFT code, with a search for lower electronic states, 5 runs (188 to 196 atoms): 57 to 162 s each on 16 vCPUs (AMD EPYC, AMD EPYC 9755).", "RPBE single point in our DFT code, with a search for lower electronic states, 5 runs (188 to 196 atoms): 40 to 131 s each on 16 vCPUs (AMD EPYC, AMD EPYC 9755, Intel Xeon).", "HSE06-D3(BJ) single point in our DFT code, with a search for lower electronic states, 2 runs (188 to 192 atoms): 16 to 24 s each on one H200.", "ωB97M-V single point in our DFT code, with a search for lower electronic states, 2 runs (188 to 192 atoms): 45 to 52 s each on one H200.", "HSE06-D3(BJ) single point in our DFT code, with a search for lower electronic states (194 atoms): 1,262 s on 16 vCPUs (Intel Xeon).", "a run of our DFT code that needed more memory (194 atoms): 1,204 s on 16 vCPUs (Intel Xeon).", "ωB97M-V single point in our DFT code, with a search for lower electronic states, 3 runs (188 to 196 atoms): 46 to 57 s each on one H100.", "HSE06-D3(BJ) single point in our DFT code, with a search for lower electronic states, 2 runs (188 to 196 atoms): 20 to 29 s each on one H100.", "search for a molecule's low forms with the learned potential OrbMol-v2, 4 runs (2 to 8 atoms): 16 to 31 s each on 8 vCPUs (AMD EPYC, Intel Xeon).", "r²SCAN+rVV10 relaxation of a molecule in our DFT code, with the learned potential OrbMol-v2 choosing the steps, 4 runs (2 to 8 atoms): 12 to 25 s each on 16 vCPUs (AMD EPYC, Intel Xeon).", "r²SCAN+rVV10 single point of a molecule in our DFT code, with a search for lower electronic states, 4 runs (2 to 8 atoms): 29 to 81 s each on 8 vCPUs (AMD EPYC, Intel Xeon).", "rev-vdW-DF2 single point of a molecule in our DFT code, with a search for lower electronic states, 4 runs (2 to 8 atoms): 18 to 50 s each on 8 vCPUs (AMD EPYC, Intel Xeon).", "RPBE single point of a molecule in our DFT code, with a search for lower electronic states, 4 runs (2 to 8 atoms): 9 to 29 s each on 8 vCPUs (AMD EPYC, Intel Xeon).", "HSE06-D3(BJ) single point of a molecule in our DFT code, with a search for lower electronic states, 4 runs (2 to 8 atoms): 19 to 60 s each on 8 vCPUs (AMD EPYC, Intel Xeon).", "ωB97M-V single point of a molecule in our DFT code, with a search for lower electronic states, 4 runs (2 to 8 atoms): 63 to 488 s each on 8 vCPUs (AMD EPYC, Intel Xeon).", "r²SCAN+rVV10 single point of the bulk crystal in our DFT code, with a search for lower electronic states (8 atoms): 4 s on 16 vCPUs (AMD EPYC).", "rev-vdW-DF2 single point of the bulk crystal in our DFT code, with a search for lower electronic states (8 atoms): 4 s on 16 vCPUs (AMD EPYC).", "RPBE single point of the bulk crystal in our DFT code, with a search for lower electronic states (8 atoms): 3 s on 16 vCPUs (AMD EPYC).", "HSE06-D3(BJ) single point of the bulk crystal in our DFT code, with a search for lower electronic states (8 atoms): 42 s on 16 vCPUs (AMD EPYC).", "ωB97M-V single point of the bulk crystal in our DFT code, with a search for lower electronic states (8 atoms): 23 s on one H200."]}